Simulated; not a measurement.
{"formula": "CsK2(CO3)2", "space_group": "C2/m", "property": "relaxed structure and formation energy", "method": {"name": "r²SCAN", "program": "dft", "known_error": "On oxides and halides in our tests, it missed measured formation enthalpies by 0.07 eV per atom and volumes by 1% on average. Its competing phases and elements may have used any of our builds. Put on one zero, their energies agreed within 0.13 meV per atom in nine of ten, but about one magnetic run in fifty ended in another state."}, "notes": ["The hull is built from a list of measured and predicted phases of these elements, in the same method. Most of those were relaxed by a learned potential and then loosely by DFT, which in a few left the potential's cell as it was.", "The states at the Fermi level are averaged over about 0.1 eV.", "A label such as O1 counts that element's sites, in the structure's order.", "The formation energy is relative to bcc Cs, bcc K, graphite and O₂ molecules.", "Our list of phases has no other structure of this formula, so none was compared.", "r²SCAN can give a metal moments that are too large, or that the real one lacks, and can choose the wrong order."], "caution": "Some of these results are doubtful; see the notes after them.", "values": {"formation_energy_eV_per_atom": -1.724, "energy_above_hull_meV_per_atom": 39, "cohesive_energy_eV_per_atom": 4.87, "band_gap_eV": 0.0, "states_at_fermi_level_per_eV_per_atom": 0.64, "unenhanced_sommerfeld_coefficient_mJ_per_K2_per_mol_of_atoms": 1.5, "density_g_per_cm3": 2.71, "volume_Å3_per_atom": 18.42, "magnetic_order": "ferromagnetic", "kind_of_order_is_decided_in_this_method": false, "net_moment_μB_per_formula_unit": 1.0, "dimensions_of_bonding": 3, "is_polar": false, "nearest_neighbours_Å": {"C–O": 1.28, "K–O": 2.74, "Cs–O": 3.06}, "neighbours": {"Cs": "6 O (4 at 3.06 and 2 at 3.07 Å) [4 more O at 3.96 Å]", "K": "8 O at 2.74 to 3.00 Å", "C": "3 O at 1.28 Å", "O1": "1 C at 1.28 Å, 2 K at 3.00 Å and 1 Cs at 3.07 Å", "O2": "1 C at 1.28 Å, 3 K (1 at 2.74, 1 at 2.82 and 1 at 2.87 Å) and 1 Cs at 3.06 Å"}, "shortest_distances_of_other_pairs_Å": {"K–C": 3.23, "K–K": 3.37}, "lowest_mixture_of_other_formulas": [{"formula": "K2CO3", "space_group": "P2_1/c", "share_of_atoms": 0.545, "formation_energy_eV_per_atom": -1.914, "structure_is_from": "the Materials Project"}, {"formula": "Cs2C2O5", "space_group": "P2_1", "share_of_atoms": 0.409, "formation_energy_eV_per_atom": -1.755, "structure_is_from": "our own calculations"}, {"formula": "O2", "space_group": "C2/m", "share_of_atoms": 0.045, "formation_energy_eV_per_atom": -0.028, "structure_is_from": "the Materials Project"}], "energy_above_that_mixture_meV_per_atom": 39}, "structure": {"cell": {"a": 9.91, "b": 5.318, "c": 8.357, "beta": 113.1}, "sites": [["Cs", "2a", 0, 0, 0], ["K", "4i", 0.182, 0, 0.6204], ["C", "4i", 0.4713, 0, 0.2952], ["O", "4i", 0.3316, 0, 0.2204], ["O", "8j", 0.0425, 0.2922, 0.3319]], "relaxed_in": "r²SCAN", "before_relaxation": {"source": "a calculated one from the Alexandria database", "space_group": "P-1", "cell": {"a": 6.08, "b": 6.529, "c": 6.797, "alpha": 97.65, "beta": 114.3, "gamma": 104.64}, "sites": [["Cs", "1a", 0, 0, 0], ["K", "2i", 0.3766, 0.2921, 0.6723], ["C", "2i", 0.3023, 0.7537, 0.7189], ["O", "2i", 0.14, 0.8508, 0.6301], ["O", "2i", 0.316, 0.6834, 0.8914], ["O", "2i", 0.4542, 0.7271, 0.6364]]}}, "notes_on_the_results": {"notes": ["DFT reaches this structure both by itself and after a learned potential has taken the relaxation's first steps. No distortion of lower symmetry was looked for, except any that an order of spins or orbitals brings, so the crystal may be unstable against one.", "The crystal's relaxation began in space group P-1 with 11 atoms in the primitive cell, and ended within 0.03 Å of the higher symmetry of space group C2/m.", "The magnetic order is undecided, since a rougher run with opposed spins, which are slight within the atomic spheres, ended near or below parallel spins and wasn't followed up.", "Its Fermi level lies about 0.1 eV above a gap of about 0.5 eV, with 1 electron between them for every 11 atoms, and about 0.2 eV below a gap of about 4.0 eV, with 1 hole between them for every 11 atoms. The crystal's carriers and moments are those of holes in its anions' p bands. A functional without exact exchange spreads such holes too far, and so can a hybrid on the same symmetric structure. A real crystal would probably trap them, on single anions or in bonds between two, and not be a magnetic metal."]}, "run_times": {"relaxation_and_ground_state": ["The learned potential PET-MAD, first guess at the structure, which DFT may not use (11 atoms): 21 s on 4 vCPUs (AMD EPYC).", "r²SCAN single point, 3 runs (11 atoms): from 15 s (48 k-points, spin-polarised) to 33 s (140 k-points, light settings) on 4 vCPUs (Intel Xeon), summing to 72 s.", "r²SCAN single point, 9 runs (spin-polarised, light settings): from 8 s to 23 s (both of those: 11 atoms, 140 k-points) on 16 vCPUs (Intel Xeon), summing to 2.4 min.", "r²SCAN relaxation, 7 runs (11 atoms): from 15 s (90 k-points, spin-polarised, 2 steps) to 2.0 min (180 k-points, spin-polarised, 18 steps) on 16 vCPUs (Intel Xeon), summing to 6.2 min.", "r²SCAN single point with band energies, 2 runs (11 atoms, 480 k-points, spin-polarised): 31 s (bands at 7 k-points) and 53 s (bands at 595 k-points) on 16 vCPUs (Intel Xeon).", "Together these used 2.8 vCPU-hours."]}}